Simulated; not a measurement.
{"formula": "MgHgZn2Se4", "space_group": "I-42m", "property": "point defect", "of": {"defect": "N on Se's site"}, "method": {"name": "DD-RSH-CAM supercell at one k-point, with the atoms held where r²SCAN+rVV10 left them after a search in PBEsol, and corrected for its size", "program": "VASP 6.6.1, with our DFT code for the band gap and the permittivities, and pydefect 0.10.1 for the correction", "known_error": "Four deep acceptors' levels were 0.4 to 1.2 eV deeper than measured."}, "notes": ["Charges from +3 to −1 were calculated, in a supercell of 48 atoms whose images lie 10.9 Å apart. There, at one mean-value k-point, away from Γ, VASP relaxed 15 defect structures with PBEsol, and then, with r²SCAN+rVV10, the best at each charge that the defect held. A relaxation stops, often at its first step in the second functional, once it is predicted to gain under 4 meV more in the first or 8 meV in the second, and that gain is counted. One that runs out of steps may have up to 50 meV left. The size correction (after Kumagai and Oba) uses a static permittivity of 10.7 to 10.8 by axis.", "VASP then ran DD-RSH-CAM on four of the defect's structures and on the perfect cell, with the atoms held. Those are the states that were stable in r²SCAN or might become so, and the hybrid hasn't tested any other charge. The valence-band top is the perfect cell's highest level, moved by r²SCAN's step from its k-point to the true top, and the gap of 2.5 eV is DD-RSH-CAM's by our DFT code. These values leave out spin–orbit coupling, which narrows the ground state's gap by 0.11 eV. DD-RSH-CAM's share of exact exchange falls from 100% at short range to 15% at long range, which is the inverse of the crystal's electronic permittivity, and is half way between at 0.4 Å.", "Only the nearest neighbours are listed, so longer bonds may be left out.", "The remaining notes are on the crystal's structure and ground state.", "The gap in r²SCAN+rVV10 is typically 20 to 30% too narrow, by our tests.", "With spin–orbit coupling a gap in r²SCAN+rVV10 is usually too narrow, so it needn't be nearer the real one than the gap without."], "caution": "Some of these results are doubtful; see the notes after them.", "values": {"host_band_gap_eV": 2.52, "stable_charges": [1, -1], "further_charges_may_be_stable": true, "transition_levels": [{"charges": "+1/-1", "above_valence_band_eV": 0.39, "below_conduction_band_eV": 2.13}]}, "structure": {"cell": {"a": 5.789, "c": 11.845}, "sites": [["Mg", "2a", 0, 0, 0], ["Hg", "2b", 0, 0, 0.5], ["Zn", "4d", 0, 0.5, 0.25], ["Se", "8i", 0.2421, 0.2421, 0.1352]], "relaxed_in": "r²SCAN+rVV10", "starting_structure": "a calculated one from the Alexandria database"}, "ground_state": {"method": "r²SCAN+rVV10", "program": "our DFT code", "energy_above_hull_meV_per_atom": 29, "magnetic_order": "none"}, "notes_on_the_results": {"notes": ["As the Fermi level rises through the gap, the defect's charge goes from +1 to −1. (+1/−1) lies 0.39 eV above the valence-band top and 2.13 eV below the conduction-band bottom. It takes more than one electron at once, but there the charge 0 lies 0.07 eV higher, so near that a negative U isn't shown.", "Counting from the valence-band top, the study from r²SCAN+rVV10's energies, in HSE06's gap of 2.0 eV, has (0/−1) at 0.12 eV. That puts (0/−1) 1.85 eV below HSE06's conduction-band bottom. That study's energy at a charge of 0 isn't plain r²SCAN's, whose self-interaction tends to spread a carrier. The trapped hole's energy is taken from its orbital, as calculated in the same structure without that carrier.", "At a charge of −1, it has 2 Zn at 1.96 Å, 1 Mg at 2.03 Å and 1 Hg at 2.21 Å, where Se had 2 Zn at 2.46 Å, 1 Mg at 2.55 Å and 1 Hg at 2.65 Å. At a charge of +1, it has 1 Se at 2.00 Å, 2 Zn at 2.03 Å and 1 Mg at 2.11 Å, where Se had 2 Zn at 2.46 Å, 1 Mg at 2.55 Å and 1 Hg at 2.65 Å (of which 1 Hg is now 4.20 Å away), and lies 1.1 Å off the site, and one Se atom has moved 1.0 Å towards the defect's site.", "At a charge of 0, DD-RSH-CAM leaves a force of 0.8 eV/Å, net of any in the perfect cell, on an atom of a localised state that misses being stable by 0.07 eV, so that state might gain up to some tenths of an eV by relaxing.", "No starting structure put a second hole into the first one's distortion, so a state with two may lie lower than any here, which would deepen its level or add one."]}, "run_times": {"this_property": ["Our DFT code, r²SCAN DFPT permittivity and Born charges with their ground state (8 atoms, 147 k-points, further k-points of its own for the field's response): 34 s on 16 vCPUs (AMD EPYC).", "Our DFT code, RPA@r²SCAN dielectric matrix at one q-point with its ground state (8 atoms, 4 k-points, 828 empty bands, 150 eV screening cutoff): 21 s on 16 vCPUs (AMD EPYC).", "Our DFT code, DD-RSH-CAM single point (8 atoms, 75 k-points): 36 s on 16 vCPUs (AMD EPYC).", "Our DFT code, r²SCAN single point, 2 runs (8 atoms): 5 s (75 k-points) and 17 s (200 k-points) on 4 vCPUs (AMD EPYC).", "Our DFT code, r²SCAN single point with band energies, 2 runs (8 atoms, 75 k-points): 11 s (bands at 3 k-points) and 13 s (bands at 49 k-points) on 4 vCPUs (AMD EPYC).", "Our DFT code, HSE06 single point (8 atoms, 75 k-points): 39 s on 16 vCPUs (AMD EPYC).", "Our DFT code, r²SCAN single point with band energies (8 atoms, 5×5×5 k-mesh, bands at 4 k-points): 11 s on 4 vCPUs (AMD EPYC).", "Our DFT code, r²SCAN DFPT Γ-point phonons, permittivity and Born charges with their ground state (8 atoms, 147 k-points, further k-points of its own for the field's response): 54 s on 16 vCPUs (AMD EPYC).", "pydefect, finite-size charge corrections, 25 runs: 2 to 5 s each on 4 vCPUs (AMD EPYC), summing to 84 s.", "Its runs, timed or not, include those on the perfect crystal, and the semilocal search for the defect's structures."]}}